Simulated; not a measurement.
{"material": "amorphous Zr₇₁Hf₂₁P₈", "family": "amorphous metals", "design": {"base": "Zr", "second": "P", "second_percent": 8, "third": "Hf", "third_percent": 21, "fourth": null, "fourth_percent": 0}, "nominal_atomic_percent": {"Hf": 21.0, "P": 8.0, "Zr": 71.0}, "method": "One cell of this glass, which learned potentials quenched from the melt and DFT then relaxed. One cell's values scatter about the glass's. So fast a quench leaves more disorder than a real glass has, and the composition may really crystallise or unmix. VASP then calculated the cells in r²SCAN at one k-point, without spin. A cell counts as relaxed if no force is over 0.15 eV/Å. For the moduli, our DFT code relaxed the atoms of this cell further, to a tolerance of 0.01 eV/Å, in r²SCAN at one k-point, at VASP's volume and with spin treated as in VASP. No atom moved by more than 0.03 Å. Our DFT code then relaxed the atoms again under each of six strains, at ±1%. A cell gives no moduli if an atom then moves by over 0.15 Å. One k-point is coarse for a metal, so a finer mesh could move the moduli either way. The moduli are Voigt's averages, an upper bound. Neighbours are counted within the mean of their solid-angle shells (but within 0.4 Å of the sum of their covalent radii for a pair of B or P with B, Si, P or Ge), and their means are over the atoms. The mean bond length averages each kind of bond's median. The formation energy is from the elements' crystals and molecules, whose runs had their own cutoff and k-meshes, with no correction.", "check_against_measurements": {"summary": "Against measurements on amorphous metals, this method's mean error, and its root-mean-square error in a change, were: density 3% high and 9% (31 cases); Young's modulus 9% low and 17% (58 cases, and 2 with no value). Over amorphous materials of all sorts, they were 1% high and 2% for 50 bond lengths, and 1% high and 13% for 53 coordination numbers. No formation energy or thermal conductivity was compared. Magnetisations were compared almost only for alloys rich in Fe, Co and Ni. The spins start parallel, so a dilute alloy can keep a moment here and really be no ferromagnet, as Co₄₅Y₅₅ did, with 0.12 T. Moduli for which DFT relaxed the atoms under strain, as here, weren't compared with measurements. In those that were, a learned potential proposed how the atoms shift, which relaxes them less fully, and so gives stiffer values. So this record's method is probably further below measured moduli, on average, than that comparison shows.", "properties": {"density": {"bar": "missed, with an error in a change of 9%, against a bar of 5.5% and 80% for predicting no change", "least_change_taken_as_resolved": "10%"}, "Young's modulus": {"bar": "unchecked", "least_change_taken_as_resolved": "22%"}}}, "atoms_in_the_cell": {"Hf": 21, "P": 8, "Zr": 71}, "density_g_per_cm3": 7.862, "youngs_modulus_gpa": 68.04, "mean_coordination": 12.0, "mean_bond_length_angstrom": 3.153, "formation_energy_ev_per_atom": -0.139, "bulk_modulus_gpa": 98.868, "shear_modulus_gpa": 24.558, "failures": [], "structure_from_the_learned_potential": {"cubic_cell_side_angstrom": 13.036, "positions_angstrom": {"Hf": [[9.866, 4.274, 4.396], [4.969, 10.016, 6.882], [10.73, 7.371, 4.131], [3.924, 12.526, 4.163], [5.514, 1.138, 2.025], [4.122, 11.624, 1.155], [8.094, 1.649, 0.606], [0.374, 1.22, 7.341], [7.537, 1.421, 9.287], [3.685, 5.596, 0.217], [7.329, 8.547, 1.533], [1.167, 10.273, 10.284], [9.937, 10.96, 8.654], [1.034, 3.619, 1.183], [6.026, 0.096, 11.989], [5.842, 3.795, 8.01], [12.632, 1.032, 12.951], [10.19, 12.378, 5.744], [2.198, 0.797, 1.929], [4.258, 10.939, 9.802], [12.818, 0.135, 10.074]], "P": [[12.276, 3.613, 12.152], [2.805, 0.734, 6.207], [0.396, 3.833, 6.721], [3.033, 10.107, 12.189], [1.106, 7.73, 10.253], [3.636, 5.578, 7.806], [8.092, 12.648, 7.399], [13.022, 12.461, 2.198]], "Zr": [[9.209, 1.102, 3.419], [1.602, 2.508, 10.776], [11.821, 5.869, 0.782], [2.375, 6.191, 2.787], [12.133, 8.349, 8.603], [7.467, 5.006, 5.835], [12.319, 1.777, 3.052], [6.159, 6.9, 12.206], [2.383, 10.953, 6.297], [5.04, 2.135, 5.297], [7.651, 7.724, 4.547], [0.67, 12.786, 4.77], [11.915, 10.518, 3.669], [8.803, 5.919, 2.201], [1.804, 2.702, 4.612], [3.427, 8.308, 4.792], [7.27, 11.491, 9.744], [0.19, 8.031, 2.65], [3.887, 2.459, 12.77], [5.669, 9.955, 3.718], [6.963, 12.585, 4.72], [12.164, 3.223, 9.28], [7.583, 5.811, 9.765], [11.548, 5.733, 6.791], [11.007, 5.773, 10.161], [1.084, 5.436, 11.553], [10.468, 12.278, 1.308], [10.365, 0.907, 8.402], [2.855, 3.067, 7.627], [11.896, 8.149, 11.699], [9.123, 6.478, 12.443], [10.579, 9.399, 6.217], [9.651, 3.342, 11.371], [7.753, 10.123, 6.708], [1.095, 5.621, 8.7], [9.561, 0.272, 11.421], [10.565, 8.872, 1.319], [5.795, 9.979, 12.166], [8.871, 7.173, 7.387], [3.67, 7.863, 10.834], [2.547, 12.811, 11.783], [12.644, 4.934, 3.843], [1.815, 5.874, 5.855], [4.478, 4.857, 5.299], [8.926, 10.414, 3.567], [5.491, 6.391, 2.814], [5.609, 7.106, 6.878], [6.567, 4.348, 0.696], [8.782, 10.334, 12.404], [11.309, 2.42, 5.906], [2.638, 8.348, 7.961], [11.401, 11.033, 11.397], [12.634, 11.266, 7.513], [3.981, 8.599, 1.329], [4.005, 4.717, 10.296], [9.244, 3.871, 8.198], [6.514, 3.322, 11.173], [0.386, 8.494, 5.668], [8.191, 1.995, 6.157], [9.285, 8.394, 10.084], [1.943, 10.56, 3.044], [5.311, 12.993, 7.326], [10.529, 3.188, 1.325], [2.379, 12.766, 8.722], [7.218, 11.766, 1.515], [1.456, 7.916, 13.021], [0.668, 10.866, 0.351], [6.362, 8.677, 9.377], [7.176, 3.44, 3.299], [4.507, 1.58, 9.835], [3.97, 3.612, 2.563]]}}, "structure_relaxed_by_dft": {"cubic_cell_side_angstrom": 13.03, "positions_angstrom": {"Hf": [[9.843, 4.453, 4.507], [4.973, 10.036, 6.94], [10.717, 7.446, 4.251], [3.912, 12.363, 4.117], [5.566, 1.169, 2.104], [4.044, 11.717, 1.032], [8.166, 1.614, 0.634], [0.316, 1.156, 7.216], [7.517, 1.445, 9.298], [3.842, 5.699, 0.182], [7.259, 8.422, 1.515], [1.166, 10.279, 10.201], [9.891, 10.959, 8.713], [1.034, 3.533, 1.201], [6.162, 0.021, 12.05], [5.752, 3.578, 8.005], [12.476, 1.056, 13.002], [10.182, 12.47, 5.646], [2.188, 0.784, 1.943], [4.214, 11.045, 9.804], [12.708, 0.149, 10.061]], "P": [[12.323, 3.612, 12.133], [2.799, 0.704, 6.153], [0.421, 3.834, 6.679], [2.996, 10.133, 12.129], [1.047, 7.698, 10.228], [3.664, 5.475, 7.751], [8.078, 12.669, 7.326], [12.985, 12.459, 2.196]], "Zr": [[9.204, 1.298, 3.411], [1.636, 2.508, 10.782], [11.892, 5.844, 0.742], [2.31, 6.237, 2.627], [12.114, 8.338, 8.533], [7.575, 5.011, 6.22], [12.313, 1.765, 3.097], [6.281, 6.963, 12.071], [2.412, 11.004, 6.523], [4.995, 2.059, 5.15], [7.655, 7.528, 4.576], [0.648, 12.614, 4.79], [11.869, 10.457, 3.614], [8.994, 6.015, 2.211], [1.759, 2.677, 4.547], [3.443, 8.356, 4.823], [7.176, 11.52, 9.669], [0.095, 7.952, 2.596], [3.875, 2.476, 12.843], [5.75, 9.843, 3.74], [6.97, 12.594, 4.659], [12.284, 3.222, 9.215], [7.409, 5.746, 9.63], [11.659, 5.785, 6.797], [11.132, 5.792, 10.166], [1.216, 5.442, 11.617], [10.424, 12.251, 1.399], [10.334, 0.959, 8.392], [2.849, 2.998, 7.589], [11.842, 8.157, 11.655], [9.148, 6.222, 12.425], [10.604, 9.502, 6.238], [9.787, 3.166, 11.278], [7.748, 10.125, 6.647], [1.181, 5.589, 8.685], [9.496, 0.2, 11.38], [10.486, 8.866, 1.219], [5.749, 9.96, 12.153], [9.09, 7.226, 7.454], [3.641, 7.886, 10.822], [2.331, 12.819, 11.767], [12.597, 4.914, 3.833], [1.951, 5.813, 5.732], [4.613, 4.768, 5.274], [8.894, 10.301, 3.501], [5.359, 6.448, 2.878], [5.51, 7.097, 6.845], [6.602, 4.373, 0.763], [8.647, 10.376, 12.363], [11.208, 2.485, 5.919], [2.64, 8.269, 7.961], [11.417, 11.046, 11.486], [12.594, 11.269, 7.496], [3.952, 8.704, 1.358], [4.117, 4.803, 10.281], [9.371, 3.901, 8.319], [6.569, 3.299, 11.303], [0.495, 8.539, 5.593], [8.163, 2.006, 6.13], [9.204, 8.279, 10.204], [1.896, 10.451, 3.065], [5.282, 0.083, 7.288], [10.447, 3.313, 1.351], [2.371, 0.0, 8.806], [7.081, 11.677, 1.54], [1.423, 8.015, 12.938], [0.676, 10.873, 0.376], [6.393, 8.671, 9.299], [7.141, 3.633, 3.421], [4.542, 1.441, 9.964], [3.898, 3.61, 2.508]]}}, "run_times": ["tight r²SCAN relaxation in our DFT code, 6 runs (100 atoms): 54 to 78 s each on 16 vCPUs (AMD EPYC, Intel Xeon).", "r²SCAN relaxations in our DFT code at a strain of each sign, 26 runs (100 atoms): 63 to 181 s each on 16 vCPUs (AMD EPYC, Intel Xeon)."]}